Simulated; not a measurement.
{"step": "CH3CH* → CH3C* + H*", "face": "Al₃Ta(110)", "about": "Part of a network of reactions for the thermal atomic layer deposition of Al3Ta on itself. The slab was cut from the crystal at rev-vdW-DF2's lattice (a = 3.846, c = 8.550 Å), and is 8.1 Å thick, with its lowest 57% of atoms held and Al outermost. In rev-vdW-DF2 it had the lowest surface energy of 23 endings of 9 low-index faces that aren't polar, each in its smallest cell, at chemical potentials midway between those of the film's equilibria with its two neighbouring solids. In rev-vdW-DF2's tests of this slab with Cl, CO and an adatom, a finer k-mesh than the energies' moved an energy of adsorption by up to 0.01 eV (0.7%), a wider cell (where the site was the same) by 0.01 eV (0.6%), and more held layers by 0.04 eV (2.3%), where the percentages are of those energies' mean size.", "method": "Plane-wave PAW DFT in our DFT code. rev-vdW-DF2 made the structures and vibrations, from starts that learned potentials proposed, and r²SCAN+rVV10, optB88-vdW and RPBE are single points on those structures. optB88-vdW is close kin to rev-vdW-DF2, so their agreement shows little, and RPBE has no dispersion, so it binds large fragments too weakly. A star marks what is adsorbed. Each fragment is alone in its cell on a clean face, where a film that grows is crowded and rough. Energies are electronic, with no zero-point energy unless they say so. The slab is Al66Ta18, with its lowest 48 atoms held, in a cell of 1.40 nm² by 25 Å, with a dipole correction. Its k-mesh is 2×2 shifted for structures and 3×3 for energies, which are extrapolated from a Gaussian smearing of 0.2 eV. Each energy had a search for lower electronic states. rev-vdW-DF2's also tested for a magnet, and the other methods have spin only where it found one. Wavenumbers are with the slab held still, so by the reduced mass the stretch of a bond to one of its atoms is too low, by up to about half where that atom is much the lighter. Reactants and products are each at their lowest found, and apart, from runs that aren't among those timed here. Atoms count as bonded within 1.22 times the sum of their covalent radii plus 0.1 Å, and hollows of different stacking aren't told apart.", "search": "The learned potential PET-MAD began 18 scans and 40 guesses with the bonds half made, and refined the lowest, which it also tried at 24 other places. Another learned potential climbed from 32 copies of the lowest tops. DFT tried 1 of the lowest paths, and a lower one may exist. Moves between sites and conformers are taken to be faster than the step. One calculator jumped between all these structures, which is the likely cause of any warning on its trajectory's energy.", "known_errors": ["Against 15 barriers of small molecules on Ru, Rh, Ir and NiAl, derived from measurements (three are those of functionals that match molecular beams, one of them RPBE), the mean absolute error was 0.41 eV (46% of the mean size) in rev-vdW-DF2, 0.50 (55%) in r²SCAN+rVV10, 0.35 (39%) in optB88-vdW and 0.16 (18%) in RPBE. On average rev-vdW-DF2 put the 7 from the gas 0.56 eV (77%) too low, the 5 splittings on the surface 0.29 eV (31%) too low and the 3 recombinations 0.28 eV (22%) too high. In rev-vdW-DF2, 29 differences between them of over 0.2 eV (0.87 on average) were 58% off, and 86% had the right sign. So rev-vdW-DF2 missed our pass mark (0.2 eV and 25%, with differences under 50% off and 85% right in sign). RPBE met it. Trends between faces are barely tested. No measured case had a halogen, a precursor or a large ligand, or was on Mo or a silicide.", "A random 162 steps were searched again on PET-MAD alone, about three times as hard and from another seed. In rev-vdW-DF2 its top was over 0.1 eV lower (about 14% of a typical barrier) in 24, and that much higher in 11. Only 10 of the lower ones were converged saddles that lead to the products, and those were at most 0.5 eV lower.", "As a test of the program alone, VASP made r²SCAN+rVV10 single points on the same structures for 1099 steps of smaller fragments without spin. Its barriers differed from our DFT code's by a mean 0.004 eV (0.6% of their mean size), and by at most 0.03."], "outcome": "The top is a saddle that was converged on DFT's forces, with a negative curvature along its mode. DFT relaxations from its two sides gave the structures before and after it. Those could stop at 0.05 eV/Å, so either may be a shelf and no true minimum.", "top_above_the_reactants_eV": {"rev-vdW-DF2": 0.86, "r²SCAN+rVV10": 0.88, "optB88-vdW": 0.93, "RPBE": 1.06, "range": "0.20 eV, 21% of their mean size (0.07 eV without RPBE)"}, "reaction_energy_eV": {"rev-vdW-DF2": 0.56, "r²SCAN+rVV10": 0.62, "optB88-vdW": 0.57, "RPBE": 0.75, "range": "0.19 eV, 30% of their mean size (0.06 eV without RPBE)", "signs": "agree"}, "rates": {"about": "By transition-state theory, at kT/h over the highest in free energy of the top and the two sides, with no tunnelling, diffusion or count of equivalent paths. Where two fragments meet, a constant is per site, and is to be multiplied by both coverages. The adsorbate's atoms vibrate harmonically on a rigid slab, with imaginary modes and those under 50 cm⁻¹ raised to that, which understates the entropy of what is loosely bound.", "°C": [200, 300, 400], "forward": {"rev-vdW-DF2_zero_point_change_to_the_top_eV": -0.15, "rev-vdW-DF2_prefactor_over_the_top_at_300_°C_per_s": "5.9e+12", "log10_rate_constant_per_s": {"rev-vdW-DF2": [5.1, 6.5, 7.5], "r²SCAN+rVV10": [4.9, 6.4, 7.4], "optB88-vdW": [4.4, 5.9, 7.0], "RPBE": [3.0, 4.7, 6.0], "range": [2.1, 1.8, 1.5], "range_without_RPBE": [0.7, 0.6, 0.5]}}, "backward": {"rev-vdW-DF2_zero_point_change_to_the_top_eV": -0.02, "rev-vdW-DF2_prefactor_over_the_top_at_300_°C_per_s": "1.3e+13", "log10_rate_constant_per_s": {"rev-vdW-DF2": [10.0, 10.6, 11.0], "r²SCAN+rVV10": [10.4, 10.9, 11.3], "optB88-vdW": [9.4, 10.1, 10.6], "RPBE": [9.9, 10.5, 10.9], "range": [1.0, 0.8, 0.7], "range_without_RPBE": [1.0, 0.8, 0.7]}}}, "in_rev-vdW-DF2": {"apart": {"CH3CH*": "C to 2 Al", "CH3C*": "C to 2 Al and 1 Ta", "H*": "H to 2 Al"}, "along_the_path": {"before": {"eV_against_the_top_on_the_structures_mesh": -0.51, "parting_C1–H2_Å": 1.16, "bonded": "C to 2 Al and 1 Ta; H to 1 Ta"}, "top": {"eV_against_the_top_on_the_structures_mesh": 0.0, "parting_C1–H2_Å": 1.75, "bonded": "C to 2 Al and 1 Ta; H to 1 Ta"}, "after": {"eV_against_the_top_on_the_structures_mesh": -0.17, "parting_C1–H2_Å": 2.38, "bonded": "C to 2 Al and 1 Ta; H to 2 Al and 1 Ta"}}, "at_the_top": {"bonds_to_the_slab_Å": {"C1–Al(s)": [1.94, 1.95], "C1–Ta(s)": [2.47], "H2–Ta(s)": [1.83]}, "own_bonds_Å": {"C1–C3": 1.52, "C3–H4": 1.11, "C3–H5": 1.1, "C3–H6": 1.11}, "bader_charge_e": -2.05, "bader_charges_e": {"C1": -1.62, "H2": -0.43, "C3": 0.05, "H4": -0.02, "H5": -0.0, "H6": -0.02}, "work_function_eV": {"clean": 4.01, "with_it": 3.98}, "d_band_centre_of_the_bonded_atoms_when_clean_eV": 0.47, "largest_move_of_a_slab_atom_Å": 0.22, "wavenumbers_cm-1": "700i 132 164 238 266 341 450 539 983 1012 1056 1348 1423 1426 1680 2851 2886 2960", "structure_Å": "C1 0.00 0.00 0.96; H2 0.44 1.64 0.56; C3 -0.10 0.53 2.38; H4 -0.97 1.20 2.51; H5 -0.19 -0.29 3.11; H6 0.80 1.12 2.67; Ta(s) -0.02 1.25 -1.17; Al(s) 1.46 -0.98 0.14; Al(s) -1.49 -0.93 0.10"}}, "run_times": ["a search for a fragment's poses with the learned potential PET-MAD (90 atoms): 315 s on 16 vCPUs (Intel Xeon).", "a search for a step's saddles with the learned potential PET-MAD (90 atoms): 618 s on 16 vCPUs (AMD EPYC).", "rev-vdW-DF2 search for a saddle and its ends in our DFT code, with the learned potential PET-MAD choosing the steps (90 atoms): 454 s on 16 vCPUs (AMD EPYC).", "rev-vdW-DF2 relaxation of a slab in our DFT code (84 atoms): 35 s on 16 vCPUs (AMD EPYC).", "rev-vdW-DF2 single point on a slab in our DFT code, with a search for lower electronic states, 3 runs (84 to 90 atoms): 18 to 352 s each on 16 vCPUs (AMD EPYC, Intel Xeon).", "r²SCAN+rVV10 single point on a slab in our DFT code, with a search for lower electronic states, 2 runs (84 to 90 atoms): 126 to 252 s each on 16 vCPUs (AMD EPYC, Intel Xeon).", "optB88-vdW single point on a slab in our DFT code, with a search for lower electronic states, 2 runs (84 to 90 atoms): 29 to 72 s each on 16 vCPUs (AMD EPYC, Intel Xeon).", "RPBE single point on a slab in our DFT code, with a search for lower electronic states, 2 runs (84 to 90 atoms): 28 to 37 s each on 16 vCPUs (AMD EPYC).", "searches for saddles and their ends with a learned potential, and not DFT (90 atoms): 12 s on one shared H100.", "rev-vdW-DF2 force constants of an adsorbate by finite differences in our DFT code (90 atoms): 1,154 s on 16 vCPUs (Intel Xeon)."]}